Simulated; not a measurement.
{"formula": "Ba2AcMoO6", "space_group": "P2_1/c", "property": "band gap", "method": {"name": "HSE06, without phonons or spin–orbit coupling", "program": "dft", "known_error": "In our one test on a magnet of a 4d or 5d metal HSE06's gap was about 2 eV wider than the measured one, and in 44 magnetic insulators of 3d metals it missed by 0.7 eV on average."}, "notes": ["The least direct gap is taken within one spin.", "HSE06's band edges were sought on its k-mesh, at points where the ground state's bands lie at or near their edges, and where its own levels pointed to a narrower gap. So a place that symmetry doesn't fix is usually taken from those bands, and is only rough.", "Spin–orbit coupling, which is left out, may change this gap.", "An atomic sphere holds only a third to three quarters of a 4d or 5d ion's spin.", "Coordinates of k are in the reciprocal axes of the conventional cell.", "The remaining notes are on the crystal's structure and ground state.", "The gap in r²SCAN+U may be too narrow, but a U on Mo or W can also open a gap in a crystal that is really a metal.", "r²SCAN+U can choose the wrong magnetic order, or give one to a crystal that really has none.", "A U can give moments to a compound with one d electron that really has none, as it does the metal SrVO₃, and VO₂, whose ions really pair."], "caution": "Some of these results are doubtful; see the notes after them.", "values": {"band_gap_eV": 1.27, "gap_type": "indirect", "valence_top_at": "zone-boundary point k = (0.5, 0, 0)", "conduction_bottom_at": "Γ", "least_direct_gap_eV": 1.38, "least_direct_gap_at": "near k = (0, 0, 0.27)", "band_gap_with_spin_orbit_eV": null, "sizes_of_the_largest_moments_within_atomic_spheres_μB": {"Mo": 0.52}}, "structure": {"cell": {"a": 6.176, "b": 6.129, "c": 10.652, "beta": 124.67}, "sites": [["Ba", "4e", 0.257, 0.0251, 0.7537], ["Ac", "2a", 0, 0, 0], ["Mo", "2d", 0.5, 0, 0.5], ["O", "4e", 0.2028, 0.0152, 0.2753], ["O", "4e", 0.2883, 0.6857, 0.0354], ["O", "4e", 0.3498, 0.2364, 0.0396]], "relaxed_in": "r²SCAN+U (U = 2.7 eV on Mo)", "starting_structure": "a calculated one from the Alexandria database"}, "ground_state": {"method": "r²SCAN+U", "program": "dft", "energy_above_hull_meV_per_atom": 51, "band_gap_eV": 0.94, "band_gap_with_spin_orbit_eV": 0.94, "magnetic_order": "ferromagnetic", "kind_of_order_is_decided_in_this_method": false}, "notes_on_the_results": {"notes": ["Both edges belong to the majority spin.", "HSE06 can hold up moments and open a false gap in a compound of a 4d or 5d metal that is really a metal, as many ruthenates and molybdates are.", "HSE06 with spin–orbit coupling isn't set up here for magnets. The change that the coupling makes in r²SCAN+U would leave a gap of 1.27 eV, but what it does to this partly filled shell there needn't hold in HSE06.", "The remaining notes are on the crystal's structure and ground state.", "Started from a learned potential's guess instead, DFT relaxes the crystal into another form, with space group C2/m and 16.58 Å³ per atom, which is 3 meV per atom lower.", "The magnetic order is undecided, since the lowest states are too close to rank with confidence.", "The gap depends on the order: in r²SCAN+U and on the same k-points, another state, with opposed spins and no net moment, has a gap that is 0.22 eV wider."]}, "run_times": {"this_property": ["HSE06 single point with band energies, 2 runs (20 atoms, 24 k-points, bands at 5 k-points, spin-polarised): 1.7 to 2.5 min each on 32 vCPUs (Intel Xeon).", "PBEsol+U single point, 2 runs (20 atoms, 8 k-points, spin-polarised): 21 to 22 s each on 4 vCPUs (Intel Xeon).", "PBEsol+U search for the lowest filling of the orbitals (20 atoms, 8 k-points, spin-polarised, light settings): 2.5 min on 4 vCPUs (Intel Xeon).", "Together these used 2.4 vCPU-hours."]}}